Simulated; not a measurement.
{"material": "amorphous Ta₄₀Zr₄₀Ge₂₀ oxide", "family": "optical oxide films and glasses", "design": {"base": "Zr", "second": "Ta", "second_percent": 40, "third": "Ge", "third_percent": 20, "fourth": null, "fourth_percent": 0}, "nominal_atomic_percent": {"Ge": 6.25, "O": 68.75, "Ta": 12.5, "Zr": 12.5}, "method": "One cell of this glass, which learned potentials quenched from the melt and DFT then relaxed. One cell's values scatter about the glass's. Springs kept the hot anions from pairing. So fast a quench leaves more disorder than a real glass has, and the composition may really crystallise or unmix. VASP then calculated the cells in r²SCAN+rVV10 at one k-point, without spin. A learned potential proposes how the ions follow a strain or a field, and directions in which it slides are pinned. That can leave one cell's modulus a fifth too high. The moduli are Voigt's averages, an upper bound. Neighbours are counted within 1.32 times the cation's usual distance to its three nearest anions, and their means are over the cations. The mean bond length averages each kind of bond's median. The formation energy is from the elements' crystals and molecules, with no correction. The electrons' responses are plain r²SCAN's. The spectrum is of independent electrons on a finer mesh, with the empty bands raised by HSE06's shift. Tauc's line is fitted where α is 30,000 to 200,000 per cm, and no gap is given where it ends well below the cells' lowest transitions. The index is at 633 nm, from ε∞ in a finite field, with that spectrum's dispersion.", "check_against_measurements": {"summary": "Against measurements on dense films and bulk glasses of oxides and oxynitrides, this method's mean error, and its root-mean-square error in a change, were: density 1% low and 5% (45 cases); Young's modulus 18% low and 21% (29 cases); index 1% high and 3% (34 cases); dielectric constant κ 3% low and 37% (76 cases); Tauc gap 13% low and 23% (31 cases, and 1 with no value). Over amorphous materials of all sorts, they were 1% high and 2% for 50 bond lengths, and 1% high and 13% for 53 coordination numbers. No formation energy or thermal conductivity was compared.", "properties": {"density": {"bar": "met", "least_change_taken_as_resolved": "12%"}, "Young's modulus": {"bar": "missed, with an error in a change of 21% (23% among films), against a bar of 11% and 64% for predicting no change", "least_change_taken_as_resolved": "26%"}, "refractive index": {"bar": "missed, with an error in a change of 4.1% among films, against a bar of 3.5% and 19% for predicting no change", "least_change_taken_as_resolved": "7%"}, "dielectric constant κ": {"bar": "missed, with an error in a change of 37% (45% among films), against a bar of 15% and 90% for predicting no change", "least_change_taken_as_resolved": "57%"}, "Tauc gap": {"bar": "missed, with an error in a change of 23%, against a bar of 9% and 39% for predicting no change", "least_change_taken_as_resolved": "26%"}, "mean bond length": {"bar": "missed, with an error in a change of 2.7% among films, against a bar of 2% and 22% for predicting no change", "least_change_taken_as_resolved": "4%"}, "mean coordination number": {"bar": "missed, with an error in a change of 13% (15% among films), against a bar of 10% and 69% for predicting no change", "least_change_taken_as_resolved": "17%"}}}, "known_limit": "In the comparison with measurements, five of nine films with much La or Zr had a calculated κ of 1.6 to 1.8 times the measured one, though two of LaLuO₃ had a third too little. So a rise in κ that comes from adding either may not be real.", "atoms_in_the_cell": {"Ge": 6, "O": 66, "Ta": 12, "Zr": 12}, "density_g_per_cm3": 6.039, "youngs_modulus_gpa": 86.794, "mean_coordination": 5.6, "mean_bond_length_angstrom": 2.003, "formation_energy_ev_per_atom": -3.02, "static_dielectric_constant": 16.667, "refractive_index": 2.037, "tauc_gap_ev": 4.899, "bulk_modulus_gpa": 69.149, "shear_modulus_gpa": 33.62, "electronic_dielectric_constant": 4.007, "hse06_gap_between_levels_at_gamma_ev": 4.749, "failures": [], "structure_from_the_learned_potential": {"cubic_cell_side_angstrom": 11.006, "positions_angstrom": {"Ge": [[3.91, 6.063, 1.443], [10.86, 0.326, 4.624], [8.49, 9.696, 1.421], [9.267, 3.018, 4.715], [2.019, 9.456, 3.358], [0.432, 2.815, 1.434]], "O": [[5.943, 2.882, 6.676], [1.854, 8.631, 4.864], [10.852, 4.5, 1.678], [7.037, 0.691, 7.547], [5.564, 10.429, 9.494], [4.34, 3.981, 9.783], [1.962, 4.528, 8.861], [7.877, 3.94, 0.957], [9.702, 1.472, 3.961], [7.379, 8.65, 0.65], [1.808, 2.965, 0.454], [6.046, 2.097, 1.238], [3.935, 1.378, 10.437], [7.932, 0.767, 10.973], [8.763, 5.876, 2.416], [8.606, 2.851, 6.296], [6.763, 6.584, 6.895], [5.364, 10.4, 0.963], [0.586, 10.545, 3.267], [6.325, 9.233, 3.96], [5.166, 9.266, 6.687], [2.752, 2.024, 7.78], [1.103, 2.72, 3.039], [2.003, 5.534, 5.195], [6.402, 2.394, 9.544], [9.282, 8.756, 2.748], [1.15, 1.087, 5.532], [3.803, 8.134, 9.432], [7.43, 4.476, 8.554], [7.854, 6.002, 10.54], [3.023, 5.945, 10.981], [2.637, 10.167, 7.541], [0.539, 1.383, 9.694], [10.851, 5.754, 6.916], [9.797, 7.843, 5.52], [4.675, 7.65, 1.338], [3.028, 5.414, 2.819], [4.226, 5.29, 6.96], [4.605, 6.929, 4.674], [3.442, 3.28, 4.977], [2.222, 6.934, 7.712], [10.244, 4.732, 10.002], [5.596, 4.357, 4.324], [1.732, 8.51, 1.918], [0.911, 7.47, 9.786], [0.094, 6.597, 3.717], [1.562, 9.804, 10.145], [9.167, 7.414, 8.288], [3.517, 10.334, 3.274], [7.755, 10.951, 2.409], [10.017, 10.477, 5.879], [7.472, 6.628, 4.251], [5.511, 5.112, 1.403], [7.761, 9.127, 6.666], [8.0, 3.319, 3.485], [6.775, 8.374, 9.021], [10.17, 7.114, 0.618], [0.483, 8.658, 7.384], [10.446, 4.231, 4.633], [4.281, 0.806, 5.656], [9.953, 10.101, 0.46], [6.002, 1.441, 3.78], [9.572, 10.327, 8.719], [9.052, 2.068, 8.89], [5.637, 6.192, 9.599], [10.026, 1.884, 0.91]], "Ta": [[7.524, 2.615, 7.857], [9.654, 9.163, 7.226], [2.137, 8.71, 8.734], [9.863, 0.804, 10.013], [5.146, 2.49, 5.077], [6.425, 9.942, 7.813], [7.485, 6.578, 8.572], [5.687, 0.984, 10.729], [3.899, 5.26, 5.186], [9.31, 7.228, 3.767], [2.664, 0.722, 6.561], [9.402, 5.439, 0.516]], "Zr": [[8.008, 1.882, 1.755], [5.539, 8.61, 10.816], [0.855, 7.145, 5.857], [0.402, 5.767, 8.723], [5.462, 10.632, 3.0], [6.269, 4.361, 10.457], [0.483, 8.648, 0.42], [1.067, 4.688, 3.5], [6.965, 4.991, 2.882], [2.596, 2.746, 9.709], [6.15, 7.896, 5.404], [3.665, 5.85, 9.007]]}}, "structure_relaxed_by_dft": {"cubic_cell_side_angstrom": 10.937, "positions_angstrom": {"Ge": [[3.82, 5.993, 1.43], [10.758, 0.347, 4.5], [8.36, 9.808, 1.146], [9.236, 3.042, 4.783], [2.064, 9.457, 3.299], [0.417, 2.672, 1.451]], "O": [[5.828, 2.908, 6.813], [1.888, 8.635, 4.813], [10.631, 4.297, 1.794], [6.938, 0.707, 7.56], [5.426, 10.351, 9.445], [4.326, 3.992, 9.682], [1.943, 4.535, 8.762], [7.767, 3.822, 0.997], [9.577, 1.531, 3.868], [7.333, 8.538, 0.584], [1.697, 3.05, 0.398], [6.011, 1.794, 1.472], [3.912, 1.428, 10.487], [7.866, 0.428, 0.034], [8.635, 5.923, 2.306], [8.52, 2.805, 6.326], [6.72, 6.526, 6.828], [5.312, 10.24, 0.991], [0.57, 10.484, 3.153], [6.195, 9.238, 3.933], [5.035, 9.147, 6.648], [2.761, 2.076, 7.694], [1.172, 2.598, 3.017], [1.988, 5.51, 5.17], [6.413, 2.368, 9.67], [9.328, 8.722, 2.455], [1.112, 1.084, 5.443], [3.756, 8.068, 9.315], [7.349, 4.454, 8.513], [7.84, 5.919, 10.469], [2.92, 5.907, 10.902], [2.595, 10.204, 7.493], [0.615, 1.341, 9.61], [10.723, 5.801, 6.849], [9.756, 7.918, 5.369], [4.632, 7.549, 1.366], [2.985, 5.294, 2.812], [4.212, 5.333, 6.913], [4.633, 6.814, 4.505], [3.462, 3.23, 4.966], [2.163, 6.926, 7.616], [10.186, 4.571, 9.904], [5.615, 4.311, 4.356], [1.811, 8.416, 1.916], [0.825, 7.487, 9.637], [0.064, 6.483, 3.66], [1.606, 9.722, 10.149], [9.08, 7.423, 8.199], [3.498, 10.439, 3.217], [7.776, 10.837, 2.479], [9.846, 10.513, 5.759], [7.462, 6.694, 4.195], [5.423, 5.024, 1.41], [7.635, 9.11, 6.569], [8.044, 3.48, 3.528], [6.725, 8.357, 8.934], [10.296, 6.849, 0.606], [0.465, 8.692, 7.264], [10.577, 4.063, 4.825], [4.33, 0.781, 5.597], [9.968, 9.997, 0.301], [6.283, 1.488, 3.948], [9.516, 10.314, 8.568], [8.972, 2.06, 8.971], [5.601, 6.231, 9.595], [9.925, 1.743, 0.943]], "Ta": [[7.465, 2.581, 7.911], [9.554, 9.141, 7.079], [2.087, 8.713, 8.644], [9.882, 0.737, 9.943], [5.216, 2.483, 5.148], [6.297, 9.875, 7.759], [7.422, 6.551, 8.514], [5.641, 0.897, 10.734], [3.869, 5.206, 5.138], [9.274, 7.286, 3.591], [2.658, 0.785, 6.454], [9.367, 5.262, 0.506]], "Zr": [[7.982, 1.873, 2.035], [5.476, 8.483, 10.753], [0.839, 7.142, 5.775], [0.353, 5.737, 8.66], [5.475, 10.725, 2.989], [6.224, 4.365, 10.43], [0.489, 8.529, 0.464], [1.067, 4.583, 3.501], [6.885, 5.075, 2.901], [2.593, 2.756, 9.635], [6.08, 7.874, 5.343], [3.618, 5.861, 8.915]]}}, "run_times": ["melt and quench on the learned potential PET-MAD-S 1.6, 6 runs (96 atoms): 7,185 to 11,052 s each on 4 vCPUs (AMD EPYC).", "r²SCAN+rVV10 relaxation in VASP, 6 runs (96 atoms): 787 to 2,056 s each on 16 vCPUs (AMD EPYC, Intel Xeon).", "r²SCAN response to a field in VASP, 4 runs (96 atoms): 1,198 to 2,795 s each on 16 vCPUs (AMD EPYC, Intel Xeon).", "r²SCAN+rVV10 force constants in VASP, 4 runs (96 atoms): 597 to 1,099 s each on 16 vCPUs (AMD EPYC, Intel Xeon).", "r²SCAN+rVV10 elastic constants in VASP, 6 runs (96 atoms): 1,312 to 2,563 s each on 16 vCPUs (AMD EPYC, Intel Xeon).", "HSE06 levels in VASP, 4 runs (96 atoms): 140 to 295 s each on 16 vCPUs (AMD EPYC).", "r²SCAN optical spectrum in VASP, 4 runs (96 atoms): 374 to 1,160 s each on 16 vCPUs (AMD EPYC, Intel Xeon)."]}